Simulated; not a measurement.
{"formula": "C2H2F5N3S", "space_group": "P2_1/c", "property": "Bader charges", "method": {"name": "r²SCAN+rVV10, with Bader's analysis of the density", "program": "our DFT code", "known_error": "In our tests on over 100 crystals, our DFT code's and VASP's mean charges of an element differed by 0.01 e in the median, and by about 0.3 e at most, in perchlorates, where our DFT code's match a calculation with all the electrons."}, "notes": ["Sites are numbered by element in the order of the structure's list, and are given only where an element's atoms differ by 0.05 e or more.", "A Bader charge is not an oxidation state: in a salt it's usually smaller, and in an alloy it also counts how the atoms share the space.", "Our own script averages the atoms' charges, and gives any maximum of the density on a bond between two like atoms of a non-metal or metalloid to those atoms.", "The remaining notes are on the crystal's structure and ground state.", "In a crystal of molecules, the gap in r²SCAN+rVV10 was typically 35 to 45% narrower than by G₀W₀ in our tests."], "structure": {"cell": {"a": 10.273, "b": 6.05, "c": 9.976, "beta": 113.81}, "sites": [["C", "4e", 0.2076, 0.1263, 0.0401], ["C", "4e", 0.2114, 0.0537, 0.1721], ["H", "4e", 0.0742, 0.1171, 0.4114], ["H", "4e", 0.264, 0.0799, 0.9742], ["N", "4e", 0.0553, 0.1876, 0.6036], ["N", "4e", 0.1088, 0.2146, 0.5028], ["N", "4e", 0.1178, 0.1696, 0.2079], ["S", "4e", 0.3176, 0.6574, 0.788], ["F", "4e", 0.1839, 0.743, 0.3114], ["F", "4e", 0.2867, 0.6784, 0.1533], ["F", "4e", 0.3539, 0.5056, 0.9294], ["F", "4e", 0.4125, 0.6524, 0.3943], ["F", "4e", 0.457, 0.5725, 0.771]], "relaxed_in": "r²SCAN+rVV10", "starting_structure": "a measured one from the Crystallography Open Database"}, "values": {"mean_charges_e": {"C": 0.45, "H": 0.36, "N": -0.51, "S": 3.37, "F": -0.69}, "charges_of_unlike_sites_e": {"C1": 0.52, "C2": 0.39, "H1": 0.54, "H2": 0.18, "N1": -0.07, "N2": -0.84, "N3": -0.62}, "mean_basin_volumes_Å3": {"C": 9.4, "H": 4.0, "N": 12.9, "S": 3.9, "F": 13.9}}, "ground_state": {"method": "r²SCAN+rVV10", "program": "our DFT code", "energy_above_hull_meV_per_atom": 364, "magnetic_order": "none"}, "run_times": {"this_property": ["Our DFT code, r²SCAN+rVV10 single point with Bader charges (52 atoms, 72 k-points): 73 s on 16 vCPUs (Intel Xeon)."]}}